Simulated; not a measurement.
{"formula": "UCoB4", "space_group": "Pbam", "property": "magnetic ground state among collinear orders", "method": {"name": "r²SCAN", "program": "dft", "known_error": "On compounds of Ce, Yb and the actinides in our tests, it told rightly whether a magnet has a net moment or is an antiferromagnet in 29 of 41, and gave moments to 30 of 43 that have no magnetic order."}, "notes": ["The moments are spins alone, and a site's is that within a sphere whose radius is about 0.4 of its atom's shortest bond.", "The values with spin–orbit coupling rest on a further run, with no atom moved and the spins started along c. All the others leave it out.", "A partly filled 5f shell has several states in r²SCAN, and a calculation can end in one that is up to 0.1 eV per atom above the lowest, with another gap and another ranking of the magnetic orders. In our tests, r²SCAN's volumes for metals with moments on uranium ran from 4% too small to 7% too large.", "The moments on uranium are the spins alone, without the orbital moment, which opposes the spin and is usually as large or larger. The real moments on uranium, and their order, may be quite different, and in many such metals they vanish.", "The fillings of the 5f orbitals in these states weren't compared, so some of the difference between them may not be a coupling of the spins.", "DFT can miss strong correlation in the 5f bands of uranium, so the real states at the Fermi level may be quite different.", "r²SCAN can give a metal moments that are too large, or that the real one lacks, and can choose the wrong order."], "caution": "Some of these results are doubtful; see the notes after them.", "values": {"magnetic_order": "antiferromagnetic", "kind_of_order_is_decided_in_this_method": true, "net_moment_μB_per_formula_unit": 0.0, "site_moments_μB": {"U": [1.52, -1.52], "Co": [1.31, -1.31]}, "with_spin_orbit": {"sizes_of_spin_moments_μB": {"U": 1.31, "Co": 1.31}}, "without_it_on_the_same_k_points": {"sizes_of_spin_moments_μB": {"U": 1.51, "Co": 1.31}}, "list_of_orders": [{"order": "the ground state's order (spins opposed in all of the Co–Co pairs at 2.57 Å, none of the Co–U pairs at 2.98 Å, none of the U–U pairs at 3.73 Å and all at 3.74 Å)", "energy_meV_per_magnetic_atom": -23}, {"order": "spins opposed in all of the Co–Co pairs at 2.57 Å, 1/4 of the Co–U pairs at 2.98 Å, half of the U–U pairs at 3.73 Å and half at 3.74 Å", "energy_meV_per_magnetic_atom": -13.7}, {"order": "spins opposed in all of the Co–Co pairs at 2.57 Å, half of the Co–U pairs at 2.98 Å, all of the U–U pairs at 3.73 Å and all at 3.74 Å", "energy_meV_per_magnetic_atom": -2.7}, {"order": "parallel spins", "energy_meV_per_magnetic_atom": 0}]}, "structure": {"cell": {"a": 5.909, "b": 11.428, "c": 3.428}, "sites": [["U", "4g", 0.1283, 0.1501, 0], ["Co", "4g", 0.1323, 0.4112, 0], ["B", "4h", 0.0251, 0.6909, 0.5], ["B", "4h", 0.113, 0.5456, 0.5], ["B", "4h", 0.1351, 0.9661, 0.5], ["B", "4h", 0.2153, 0.8139, 0.5]], "relaxed_in": "r²SCAN", "starting_structure": "a calculated one from the Materials Project"}, "ground_state": {"method": "r²SCAN", "program": "dft", "energy_above_hull_meV_per_atom": 0}, "notes_on_the_results": {"notes": ["By their coarse meshes of k-points, the list's energies can be several meV off.", "Spins are opposed in all of the Co–Co pairs at 2.56 Å and in none of the Co–U pairs at 2.98 Å. The spins form alternating (100) layers, 1.5 Å apart.", "This is the lowest state found from 52 collinear starts. The list's distances and energies, per U or Co atom, are from rougher runs with fewer k-points, on the structure relaxed from parallel spins. With the two compared states relaxed and with the full k-points, this state lies 26 meV per U or Co atom below parallel spins. The list leaves out further states, from +0.1 up.", "Spin–orbit coupling takes the ground state's density of states at the Fermi level from 0.36 to 0.44 per eV per atom."]}}